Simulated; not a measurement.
{"material": "amorphous Zr₆₂Hf₃₈ oxide", "family": "amorphous high-κ oxides", "design": {"base": "Hf", "second": "Zr", "second_percent": 62, "third": null, "third_percent": 0, "fourth": null, "fourth_percent": 0, "nitrogen": 0}, "nominal_atomic_percent": {"Hf": 12.67, "O": 66.67, "Zr": 20.67}, "method": "One cell of this glass, which learned potentials quenched from the melt and DFT then relaxed. One cell's values scatter about the glass's. Springs kept the hot anions from pairing. So fast a quench leaves more disorder than a real glass has, and the composition may really crystallise or unmix. VASP then calculated the cells in r²SCAN+rVV10 at one k-point, without spin. A cell counts as relaxed if no force is over 0.15 eV/Å. A learned potential proposes how the ions follow a strain or a field, and directions in which it slides are pinned. That can leave one cell's modulus a fifth too high. The moduli are Voigt's averages, an upper bound. Neighbours are counted within 1.32 times the cation's usual distance to its three nearest anions, and their means are over the cations. The mean bond length averages each kind of bond's median. The formation energy is from the elements' crystals and molecules, whose runs had their own cutoff and k-meshes, with no correction. The electrons' responses are plain r²SCAN's. The spectrum is of independent electrons on a finer mesh, with the empty bands raised by HSE06's shift. Tauc's line is fitted where α is 30,000 to 200,000 per cm, and no gap is given where it ends well below the cells' lowest transitions. The index is at 633 nm, from ε∞ in a finite field, with that spectrum's dispersion.", "check_against_measurements": {"summary": "Against measurements on dense films and bulk glasses of oxides and oxynitrides, this method's mean error, and its root-mean-square error in a change, were: density 1% low and 5% (45 cases); Young's modulus 18% low and 21% (29 cases); index 1% high and 3% (34 cases); dielectric constant κ 3% low and 37% (76 cases); Tauc gap 13% low and 23% (31 cases, and 1 with no value). Over amorphous materials of all sorts, they were 1% high and 2% for 50 bond lengths, and 1% high and 13% for 53 coordination numbers. No formation energy or thermal conductivity was compared.", "properties": {"density": {"bar": "met", "least_change_taken_as_resolved": "12%"}, "Young's modulus": {"bar": "missed, with an error in a change of 21% (23% among films), against a bar of 11% and 64% for predicting no change", "least_change_taken_as_resolved": "26%"}, "refractive index": {"bar": "missed, with an error in a change of 4.1% among films, against a bar of 3.5% and 19% for predicting no change", "least_change_taken_as_resolved": "7%"}, "dielectric constant κ": {"bar": "missed, with an error in a change of 37% (45% among films), against a bar of 15% and 90% for predicting no change", "least_change_taken_as_resolved": "57%"}, "Tauc gap": {"bar": "missed, with an error in a change of 23%, against a bar of 9% and 39% for predicting no change", "least_change_taken_as_resolved": "26%"}, "mean bond length": {"bar": "missed, with an error in a change of 2.7% among films, against a bar of 2% and 22% for predicting no change", "least_change_taken_as_resolved": "4%"}, "mean coordination number": {"bar": "missed, with an error in a change of 13% (15% among films), against a bar of 10% and 69% for predicting no change", "least_change_taken_as_resolved": "17%"}}}, "known_limit": "In the comparison with measurements, five of nine films with much La or Zr had a calculated κ of 1.6 to 1.8 times the measured one, though two of LaLuO₃ had a third too little. So a rise in κ that comes from adding either may not be real.", "atoms_in_the_cell": {"Hf": 12, "O": 66, "Zr": 21}, "density_g_per_cm3": 6.99, "mean_coordination": 6.545, "mean_bond_length_angstrom": 2.115, "formation_energy_ev_per_atom": -3.702, "failures": ["It gave no elastic constants. They came out unstable, which this method's noise can cause."], "structure_from_the_learned_potential": {"cubic_cell_side_angstrom": 10.718, "positions_angstrom": {"Hf": [[1.623, 1.128, 10.347], [1.135, 6.306, 1.952], [4.5, 7.229, 8.134], [6.905, 4.528, 8.995], [1.927, 0.302, 2.905], [0.002, 7.427, 4.768], [0.697, 2.814, 6.907], [3.445, 3.438, 1.617], [8.504, 6.056, 0.714], [6.252, 8.18, 5.112], [3.415, 2.095, 5.714], [3.334, 7.763, 3.974]], "O": [[8.541, 9.636, 8.901], [10.683, 7.698, 8.683], [3.464, 9.602, 2.381], [7.928, 5.938, 7.83], [2.628, 3.45, 7.349], [6.068, 10.332, 1.227], [9.73, 7.599, 1.642], [1.649, 7.625, 6.078], [5.791, 10.572, 9.397], [8.008, 1.672, 9.486], [3.601, 1.2, 3.883], [0.21, 2.123, 8.754], [3.271, 6.889, 1.937], [7.639, 8.922, 6.346], [5.11, 5.258, 8.234], [0.287, 4.581, 8.11], [1.311, 7.714, 0.336], [9.924, 6.405, 6.351], [1.578, 10.026, 4.697], [4.566, 9.326, 4.658], [2.764, 6.154, 8.641], [10.527, 0.793, 6.504], [8.659, 4.418, 10.098], [2.407, 0.83, 7.01], [7.03, 6.279, 5.231], [7.991, 0.848, 6.592], [0.891, 10.343, 1.228], [10.201, 9.012, 6.429], [7.267, 5.147, 2.076], [7.008, 7.756, 1.397], [4.19, 4.788, 0.357], [6.89, 9.596, 3.777], [7.518, 3.52, 7.254], [9.064, 8.303, 4.215], [10.661, 2.151, 0.456], [6.352, 8.003, 8.453], [10.625, 5.72, 3.658], [1.662, 2.866, 5.071], [7.176, 3.829, 4.722], [8.566, 7.588, 10.035], [2.914, 10.194, 10.072], [3.304, 9.047, 7.705], [6.58, 5.876, 10.487], [5.005, 1.113, 6.74], [10.525, 5.333, 0.74], [3.214, 5.875, 4.596], [1.37, 7.832, 3.303], [1.819, 4.362, 2.465], [10.025, 3.695, 5.663], [9.227, 10.704, 3.427], [0.518, 1.685, 3.111], [5.262, 2.29, 1.59], [2.018, 3.616, 10.403], [0.309, 10.422, 9.313], [4.929, 4.451, 2.897], [3.358, 1.778, 9.322], [8.906, 10.092, 0.81], [4.779, 7.155, 6.162], [9.147, 3.094, 2.946], [4.832, 3.486, 5.706], [2.639, 1.583, 1.379], [7.72, 1.912, 1.365], [5.304, 7.088, 3.468], [4.716, 7.886, 10.481], [6.396, 1.506, 4.032], [5.597, 3.03, 9.519]], "Zr": [[6.928, 3.221, 2.752], [1.418, 9.811, 6.615], [10.651, 3.85, 10.051], [3.048, 8.678, 0.624], [6.7, 8.818, 10.253], [9.287, 0.716, 8.406], [9.581, 1.276, 1.885], [3.639, 3.915, 9.073], [6.328, 1.428, 10.674], [8.351, 8.971, 2.417], [8.379, 4.968, 6.06], [5.083, 5.303, 4.813], [1.049, 6.425, 7.684], [0.225, 3.627, 3.756], [4.067, 0.125, 8.353], [5.37, 6.149, 1.454], [6.593, 2.189, 5.98], [8.979, 10.259, 5.381], [10.339, 8.88, 10.504], [5.268, 0.002, 3.115], [8.649, 7.839, 7.819]]}}, "structure_relaxed_by_dft": {"cubic_cell_side_angstrom": 10.67, "positions_angstrom": {"Hf": [[1.627, 1.13, 10.284], [1.153, 6.292, 1.945], [4.484, 7.187, 8.111], [6.902, 4.511, 8.969], [1.893, 0.265, 2.898], [10.65, 7.431, 4.716], [0.69, 2.795, 6.87], [3.427, 3.387, 1.634], [8.472, 6.038, 0.736], [6.224, 8.162, 5.077], [3.389, 2.071, 5.692], [3.3, 7.755, 4.032]], "O": [[8.522, 9.589, 8.855], [0.017, 7.688, 8.603], [3.457, 9.569, 2.377], [7.946, 5.898, 7.825], [2.612, 3.438, 7.312], [6.067, 10.243, 1.216], [9.702, 7.584, 1.64], [1.652, 7.606, 6.008], [5.782, 10.497, 9.344], [7.968, 1.684, 9.452], [3.557, 1.232, 3.838], [0.206, 2.114, 8.715], [3.259, 6.865, 1.934], [7.584, 8.908, 6.333], [5.111, 5.23, 8.157], [0.258, 4.56, 8.069], [1.318, 7.666, 0.318], [9.898, 6.381, 6.302], [1.59, 9.996, 4.724], [4.55, 9.332, 4.651], [2.76, 6.097, 8.61], [10.46, 0.788, 6.48], [8.616, 4.389, 10.1], [2.377, 0.832, 7.009], [6.967, 6.259, 5.277], [7.941, 0.854, 6.581], [0.877, 10.268, 1.2], [10.127, 8.958, 6.356], [7.225, 5.126, 2.078], [6.977, 7.703, 1.393], [4.174, 4.742, 0.367], [6.868, 9.607, 3.776], [7.511, 3.496, 7.244], [8.936, 8.235, 4.194], [10.603, 2.122, 0.435], [6.346, 7.939, 8.375], [10.59, 5.715, 3.631], [1.651, 2.856, 5.042], [7.142, 3.833, 4.716], [8.56, 7.537, 9.977], [2.912, 10.149, 10.028], [3.269, 8.985, 7.693], [6.552, 5.878, 10.435], [4.977, 1.1, 6.711], [10.494, 5.323, 0.742], [3.167, 5.836, 4.575], [1.363, 7.853, 3.274], [1.815, 4.34, 2.441], [9.976, 3.667, 5.628], [9.236, 10.633, 3.396], [0.519, 1.686, 3.076], [5.214, 2.195, 1.629], [2.011, 3.569, 10.367], [0.348, 10.361, 9.206], [4.897, 4.408, 2.896], [3.384, 1.771, 9.29], [8.864, 10.059, 0.774], [4.698, 7.163, 6.107], [9.093, 3.094, 2.926], [4.796, 3.465, 5.683], [2.603, 1.547, 1.369], [7.668, 1.902, 1.361], [5.271, 7.068, 3.468], [4.682, 7.831, 10.373], [6.39, 1.501, 4.035], [5.586, 3.031, 9.497]], "Zr": [[6.893, 3.204, 2.763], [1.38, 9.756, 6.657], [10.605, 3.84, 10.009], [3.049, 8.63, 0.622], [6.687, 8.743, 10.182], [9.242, 0.727, 8.359], [9.528, 1.272, 1.862], [3.637, 3.904, 9.037], [6.292, 1.409, 10.62], [8.292, 8.947, 2.388], [8.354, 4.945, 6.041], [5.046, 5.294, 4.822], [1.066, 6.38, 7.615], [0.23, 3.615, 3.73], [4.056, 0.11, 8.31], [5.337, 6.105, 1.466], [6.552, 2.196, 5.971], [8.893, 10.223, 5.339], [10.31, 8.844, 10.444], [5.235, 0.039, 3.072], [8.627, 7.806, 7.76]]}}, "run_times": ["melt and quench on the learned potential PET-MAD-S 1.6 (with VASP's single points, to correct its pressure), 4 runs (99 to 102 atoms): 6,237 to 11,161 s each on 4 vCPUs (AMD EPYC, Intel Xeon).", "r²SCAN+rVV10 relaxation in VASP, 6 runs (99 to 102 atoms): 459 to 1,615 s each on 16 vCPUs (AMD EPYC, Intel Xeon).", "r²SCAN response to a field in VASP, 4 runs (102 atoms): 1,077 to 2,517 s each on 16 vCPUs (AMD EPYC, Intel Xeon).", "r²SCAN+rVV10 force constants in VASP, 4 runs (102 atoms): 549 to 969 s each on 16 vCPUs (AMD EPYC, Intel Xeon).", "r²SCAN+rVV10 elastic constants in VASP, 5 runs (102 atoms): 878 to 1,934 s each on 16 vCPUs (AMD EPYC, Intel Xeon).", "HSE06 levels in VASP, 4 runs (102 atoms): 212 to 338 s each on 16 vCPUs (AMD EPYC, Intel Xeon).", "r²SCAN optical spectrum in VASP, 4 runs (102 atoms): 559 to 1,111 s each on 16 vCPUs (AMD EPYC, Intel Xeon).", "melt and quench on the learned potential PET-MAD-S 1.6, 2 runs (102 atoms): 3,990 to 4,422 s each on 4 vCPUs (Intel Xeon).", "r²SCAN+rVV10 elastic constants in VASP, with no result: 866 s on 16 vCPUs (Intel Xeon)."]}